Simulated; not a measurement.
{"series": "Dopants on 2.78% of the S sites of wurtzite CdS (5.5×10²⁰ cm⁻³)", "what_changes": "the dopant", "about": "These values are gathered from the members' own records, and the series may have further members that aren't given here. A pair of members is compared in the methods that have both. The methods disagree on it if two put it in opposite orders, each by more than any stated margin, and it's otherwise too close to tell if one is within that margin. Signs are counted likewise. A percentage is null where the mean size is within the margin. Agreement between methods doesn't show that they're right.", "quantities": [{"quantity": "free electrons for each dopant, with holes negative", "methods_and_checks": ["Plane-wave PAW calculations in VASP 6.6.1 (our patched build) of ordered supercells with the undoped lattice, on r²SCAN's structures (with rVV10 in a layered host), with no spin–orbit coupling. Our own script unfolds their bands onto the host's."], "members": [{"member": "Cl", "HSE06": 1.0, "r²SCAN": 1.0, "TASK": 1.0, "LAK": 1.0}, {"member": "Br", "HSE06": 1.0, "r²SCAN": 1.0, "TASK": 1.0, "LAK": 1.0}, {"member": "I", "HSE06": 1.0, "r²SCAN": 1.0, "TASK": 1.0, "LAK": 1.0}], "agreement": {"margin": 0.15, "all methods": {"on_each_member's_sign": {"agree": 3, "disagree": 0}, "on_each_pair's_order": {"agree": 0, "disagree": 0, "too_close_to_tell": 3}}, "r²SCAN against HSE06": {"on_each_member's_sign": {"agree": 3, "disagree": 0}, "on_each_pair's_order": {"agree": 0, "disagree": 0, "too_close_to_tell": 3}, "mean_difference": 0.0, "mean_absolute_difference_as_percent_of_the_mean_size": 0.0, "mean_absolute_difference_in_changes_between_members_as_percent_of_their_mean_size": null}, "TASK against HSE06": {"on_each_member's_sign": {"agree": 3, "disagree": 0}, "on_each_pair's_order": {"agree": 0, "disagree": 0, "too_close_to_tell": 3}, "mean_difference": 0.0, "mean_absolute_difference_as_percent_of_the_mean_size": 0.0, "mean_absolute_difference_in_changes_between_members_as_percent_of_their_mean_size": null}, "LAK against HSE06": {"on_each_member's_sign": {"agree": 3, "disagree": 0}, "on_each_pair's_order": {"agree": 0, "disagree": 0, "too_close_to_tell": 3}, "mean_difference": 0.0, "mean_absolute_difference_as_percent_of_the_mean_size": 0.0, "mean_absolute_difference_in_changes_between_members_as_percent_of_their_mean_size": null}}}, {"quantity": "the change in the gap between the host's band edges, at the undoped lattice, in eV", "methods_and_checks": ["Plane-wave PAW calculations in VASP 6.6.1 (our patched build) of ordered supercells with the undoped lattice, on r²SCAN's structures (with rVV10 in a layered host), with no spin–orbit coupling. Our own script unfolds their bands onto the host's. None of these functionals has the carriers' dynamical screening, which narrows a real doped crystal's gap, and only the hybrid has part of their exchange. The gap's narrowing by carriers missed our check: for Si in β-Ga₂O₃ and Zn in GaAs, HSE06 gave only about 12% of that inferred from measurements, and the meta-GGAs about 5%. For 11 isovalent dopants in tetrahedral hosts and In₂O₃, HSE06's change of gap, with the lattice free, always had the measured sign, and a median error of 0.02 eV, or 18% (15 to 34% in the meta-GGAs). It missed our check on the differences between one host's dopants. The array's shape matters. For 147 dopants in two shapes of cell, scaled to one concentration, r²SCAN's change of gap differed by a median of 0.012 eV (28% of it), and for one in ten by over 0.04 eV, or more than its own size. The edges are the host's own, at Γ and at Γ, and each is the mean of any states that the dopant splits, at one k-point of the cell. Its own states, a split-off one or another valley may lie further into the gap."], "members": [{"member": "Cl", "HSE06": -0.082, "r²SCAN": -0.034, "TASK": -0.061, "LAK": -0.034}, {"member": "Br", "HSE06": -0.071, "r²SCAN": -0.021, "TASK": -0.054, "LAK": -0.014}, {"member": "I", "HSE06": -0.055, "r²SCAN": -0.002, "TASK": -0.043, "LAK": 0.011}], "agreement": {"margin": 0.01, "all methods": {"on_each_member's_sign": {"agree": 2, "disagree": 1}, "on_each_pair's_order": {"agree": 2, "disagree": 0, "too_close_to_tell": 1}}, "r²SCAN against HSE06": {"on_each_member's_sign": {"agree": 2, "disagree": 0, "too_close_to_tell": 1}, "on_each_pair's_order": {"agree": 3, "disagree": 0}, "mean_difference": 0.0503, "mean_absolute_difference_as_percent_of_the_mean_size": 72.6, "mean_absolute_difference_in_changes_between_members_as_percent_of_their_mean_size": 18.5}, "TASK against HSE06": {"on_each_member's_sign": {"agree": 3, "disagree": 0}, "on_each_pair's_order": {"agree": 2, "disagree": 0, "too_close_to_tell": 1}, "mean_difference": 0.0167, "mean_absolute_difference_as_percent_of_the_mean_size": 24.0, "mean_absolute_difference_in_changes_between_members_as_percent_of_their_mean_size": 33.3}, "LAK against HSE06": {"on_each_member's_sign": {"agree": 2, "disagree": 1}, "on_each_pair's_order": {"agree": 3, "disagree": 0}, "mean_difference": 0.057, "mean_absolute_difference_as_percent_of_the_mean_size": 82.2, "mean_absolute_difference_in_changes_between_members_as_percent_of_their_mean_size": 66.7}}}, {"quantity": "the change in the gap once the lattice is free, in eV", "methods_and_checks": ["Plane-wave PAW calculations in VASP 6.6.1 (our patched build) of ordered supercells with the undoped lattice, on r²SCAN's structures (with rVV10 in a layered host), with no spin–orbit coupling. Our own script unfolds their bands onto the host's. None of these functionals has the carriers' dynamical screening, which narrows a real doped crystal's gap, and only the hybrid has part of their exchange. The gap's narrowing by carriers missed our check: for Si in β-Ga₂O₃ and Zn in GaAs, HSE06 gave only about 12% of that inferred from measurements, and the meta-GGAs about 5%. For 11 isovalent dopants in tetrahedral hosts and In₂O₃, HSE06's change of gap, with the lattice free, always had the measured sign, and a median error of 0.02 eV, or 18% (15 to 34% in the meta-GGAs). It missed our check on the differences between one host's dopants. The array's shape matters. For 147 dopants in two shapes of cell, scaled to one concentration, r²SCAN's change of gap differed by a median of 0.012 eV (28% of it), and for one in ten by over 0.04 eV, or more than its own size. The edges are the host's own, at Γ and at Γ, and each is the mean of any states that the dopant splits, at one k-point of the cell. Its own states, a split-off one or another valley may lie further into the gap. To that is added the undoped host's change of gap, in r²SCAN, under the strain that would free the doped cell."], "members": [{"member": "Cl", "HSE06": -0.104, "r²SCAN": -0.057, "TASK": -0.083, "LAK": -0.056}, {"member": "Br", "HSE06": -0.102, "r²SCAN": -0.052, "TASK": -0.084, "LAK": -0.045}, {"member": "I", "HSE06": -0.097, "r²SCAN": -0.043, "TASK": -0.085, "LAK": -0.03}], "agreement": {"margin": 0.01, "all methods": {"on_each_member's_sign": {"agree": 3, "disagree": 0}, "on_each_pair's_order": {"agree": 0, "disagree": 0, "too_close_to_tell": 3}}, "r²SCAN against HSE06": {"on_each_member's_sign": {"agree": 3, "disagree": 0}, "on_each_pair's_order": {"agree": 0, "disagree": 0, "too_close_to_tell": 3}, "mean_difference": 0.0503, "mean_absolute_difference_as_percent_of_the_mean_size": 49.8, "mean_absolute_difference_in_changes_between_members_as_percent_of_their_mean_size": null}, "TASK against HSE06": {"on_each_member's_sign": {"agree": 3, "disagree": 0}, "on_each_pair's_order": {"agree": 0, "disagree": 0, "too_close_to_tell": 3}, "mean_difference": 0.017, "mean_absolute_difference_as_percent_of_the_mean_size": 16.8, "mean_absolute_difference_in_changes_between_members_as_percent_of_their_mean_size": null}, "LAK against HSE06": {"on_each_member's_sign": {"agree": 3, "disagree": 0}, "on_each_pair's_order": {"agree": 0, "disagree": 0, "too_close_to_tell": 3}, "mean_difference": 0.0573, "mean_absolute_difference_as_percent_of_the_mean_size": 56.8, "mean_absolute_difference_in_changes_between_members_as_percent_of_their_mean_size": null}}}, {"quantity": "the Fermi level's depth into the conduction band, in eV", "methods_and_checks": ["Plane-wave PAW calculations in VASP 6.6.1 (our patched build) of ordered supercells with the undoped lattice, on r²SCAN's structures (with rVV10 in a layered host), with no spin–orbit coupling. Our own script unfolds their bands onto the host's. The rise of the absorption edge, or of the Fermi level over the valence edge, missed our check: for 10 donors in oxides and GaN, HSE06's was always above the measured one, by a median of 0.24 eV, or 82%, and the meta-GGAs' by 0.23 to 0.29 eV. It had the right order in 39 of the 41 pairs of one lab's samples that differ by over 0.05 eV. Between two shapes of cell, for 120 donors and acceptors in r²SCAN, the dopant's effect on the Fermi level differed by a median of 0.006 eV (2% of its depth), and for one in ten by over 0.04 eV (9%). Its effect on the mass differed by under 4% of the mass for nine in ten."], "members": [{"member": "Cl", "HSE06": 0.955, "r²SCAN": 0.932, "TASK": 0.811, "LAK": 0.87}, {"member": "Br", "HSE06": 0.962, "r²SCAN": 0.94, "TASK": 0.818, "LAK": 0.878}, {"member": "I", "HSE06": 0.966, "r²SCAN": 0.943, "TASK": 0.822, "LAK": 0.881}], "agreement": {"margin": 0.03, "all methods": {"on_each_member's_sign": {"agree": 3, "disagree": 0}, "on_each_pair's_order": {"agree": 0, "disagree": 0, "too_close_to_tell": 3}}, "r²SCAN against HSE06": {"on_each_member's_sign": {"agree": 3, "disagree": 0}, "on_each_pair's_order": {"agree": 0, "disagree": 0, "too_close_to_tell": 3}, "mean_difference": -0.0227, "mean_absolute_difference_as_percent_of_the_mean_size": 2.4, "mean_absolute_difference_in_changes_between_members_as_percent_of_their_mean_size": null}, "TASK against HSE06": {"on_each_member's_sign": {"agree": 3, "disagree": 0}, "on_each_pair's_order": {"agree": 0, "disagree": 0, "too_close_to_tell": 3}, "mean_difference": -0.144, "mean_absolute_difference_as_percent_of_the_mean_size": 15.0, "mean_absolute_difference_in_changes_between_members_as_percent_of_their_mean_size": null}, "LAK against HSE06": {"on_each_member's_sign": {"agree": 3, "disagree": 0}, "on_each_pair's_order": {"agree": 0, "disagree": 0, "too_close_to_tell": 3}, "mean_difference": -0.0847, "mean_absolute_difference_as_percent_of_the_mean_size": 8.8, "mean_absolute_difference_in_changes_between_members_as_percent_of_their_mean_size": null}}}, {"quantity": "the electrons' optical mass, in free electron masses", "methods_and_checks": ["Plane-wave PAW calculations in VASP 6.6.1 (our patched build) of ordered supercells with the undoped lattice, on r²SCAN's structures (with rVV10 in a layered host), with no spin–orbit coupling. Our own script unfolds their bands onto the host's. The masses missed our check against measured plasma energies: for 10 pairs of host and dopant, HSE06's median error was 32%, and the meta-GGAs' 19 to 34%. In HSE06, Mo in In₂O₃ got no mass, and counts as a miss. P in Ge was within 1%, Sn in In₂O₃ about 10% too light, C in GaAs 45% too heavy, and Nb in SrTiO₃ 65% too light. Two labs' masses for Al in ZnO themselves differ by a factor of 1.8. Between two shapes of cell, for 120 donors and acceptors in r²SCAN, the dopant's effect on the Fermi level differed by a median of 0.006 eV (2% of its depth), and for one in ten by over 0.04 eV (9%). Its effect on the mass differed by under 4% of the mass for nine in ten."], "members": [{"member": "Cl", "HSE06": 0.357, "r²SCAN": 0.378, "TASK": 0.399, "LAK": 0.386}, {"member": "Br", "HSE06": 0.355, "r²SCAN": 0.377, "TASK": 0.397, "LAK": 0.384}, {"member": "I", "HSE06": 0.355, "r²SCAN": 0.376, "TASK": 0.396, "LAK": 0.384}], "agreement": {"margin": 0.03, "all methods": {"on_each_member's_sign": {"agree": 3, "disagree": 0}, "on_each_pair's_order": {"agree": 0, "disagree": 0, "too_close_to_tell": 3}}, "r²SCAN against HSE06": {"on_each_member's_sign": {"agree": 3, "disagree": 0}, "on_each_pair's_order": {"agree": 0, "disagree": 0, "too_close_to_tell": 3}, "mean_difference": 0.0213, "mean_absolute_difference_as_percent_of_the_mean_size": 6.0, "mean_absolute_difference_in_changes_between_members_as_percent_of_their_mean_size": null}, "TASK against HSE06": {"on_each_member's_sign": {"agree": 3, "disagree": 0}, "on_each_pair's_order": {"agree": 0, "disagree": 0, "too_close_to_tell": 3}, "mean_difference": 0.0417, "mean_absolute_difference_as_percent_of_the_mean_size": 11.7, "mean_absolute_difference_in_changes_between_members_as_percent_of_their_mean_size": null}, "LAK against HSE06": {"on_each_member's_sign": {"agree": 3, "disagree": 0}, "on_each_pair's_order": {"agree": 0, "disagree": 0, "too_close_to_tell": 3}, "mean_difference": 0.029, "mean_absolute_difference_as_percent_of_the_mean_size": 8.2, "mean_absolute_difference_in_changes_between_members_as_percent_of_their_mean_size": null}}}, {"quantity": "the electrons' optical mass over that of the undoped host's rigid bands with as many, less one, in %", "methods_and_checks": ["Plane-wave PAW calculations in VASP 6.6.1 (our patched build) of ordered supercells with the undoped lattice, on r²SCAN's structures (with rVV10 in a layered host), with no spin–orbit coupling. Our own script unfolds their bands onto the host's. Between two shapes of cell, for 120 donors and acceptors in r²SCAN, the dopant's effect on the Fermi level differed by a median of 0.006 eV (2% of its depth), and for one in ten by over 0.04 eV (9%). Its effect on the mass differed by under 4% of the mass for nine in ten."], "members": [{"member": "Cl", "HSE06": 0.0, "r²SCAN": 1.0, "TASK": 1.0, "LAK": 1.0}, {"member": "Br", "HSE06": -1.0, "r²SCAN": 1.0, "TASK": 0.0, "LAK": 1.0}, {"member": "I", "HSE06": -1.0, "r²SCAN": 0.0, "TASK": 0.0, "LAK": 1.0}], "agreement": {"margin": 8.0, "all methods": {"on_each_member's_sign": {"agree": 0, "disagree": 0, "too_close_to_tell": 3}, "on_each_pair's_order": {"agree": 0, "disagree": 0, "too_close_to_tell": 3}}, "r²SCAN against HSE06": {"on_each_member's_sign": {"agree": 0, "disagree": 0, "too_close_to_tell": 3}, "on_each_pair's_order": {"agree": 0, "disagree": 0, "too_close_to_tell": 3}, "mean_difference": 1.33, "mean_absolute_difference_as_percent_of_the_mean_size": null, "mean_absolute_difference_in_changes_between_members_as_percent_of_their_mean_size": null}, "TASK against HSE06": {"on_each_member's_sign": {"agree": 0, "disagree": 0, "too_close_to_tell": 3}, "on_each_pair's_order": {"agree": 0, "disagree": 0, "too_close_to_tell": 3}, "mean_difference": 1.0, "mean_absolute_difference_as_percent_of_the_mean_size": null, "mean_absolute_difference_in_changes_between_members_as_percent_of_their_mean_size": null}, "LAK against HSE06": {"on_each_member's_sign": {"agree": 0, "disagree": 0, "too_close_to_tell": 3}, "on_each_pair's_order": {"agree": 0, "disagree": 0, "too_close_to_tell": 3}, "mean_difference": 1.67, "mean_absolute_difference_as_percent_of_the_mean_size": null, "mean_absolute_difference_in_changes_between_members_as_percent_of_their_mean_size": null}}}, {"quantity": "the rise of the vertical absorption edge with electrons, at the undoped lattice, in eV", "methods_and_checks": ["Plane-wave PAW calculations in VASP 6.6.1 (our patched build) of ordered supercells with the undoped lattice, on r²SCAN's structures (with rVV10 in a layered host), with no spin–orbit coupling. Our own script unfolds their bands onto the host's. None of these functionals has the carriers' dynamical screening, which narrows a real doped crystal's gap, and only the hybrid has part of their exchange. The rise of the absorption edge, or of the Fermi level over the valence edge, missed our check: for 10 donors in oxides and GaN, HSE06's was always above the measured one, by a median of 0.24 eV, or 82%, and the meta-GGAs' by 0.23 to 0.29 eV. It had the right order in 39 of the 41 pairs of one lab's samples that differ by over 0.05 eV."], "members": [{"member": "Cl", "HSE06": 1.021, "r²SCAN": 1.038, "TASK": 0.891, "LAK": 0.971}, {"member": "Br", "HSE06": 1.039, "r²SCAN": 1.059, "TASK": 0.905, "LAK": 0.999}, {"member": "I", "HSE06": 1.059, "r²SCAN": 1.081, "TASK": 0.92, "LAK": 1.028}], "agreement": {"margin": 0.03, "all methods": {"on_each_member's_sign": {"agree": 3, "disagree": 0}, "on_each_pair's_order": {"agree": 0, "disagree": 0, "too_close_to_tell": 3}}, "r²SCAN against HSE06": {"on_each_member's_sign": {"agree": 3, "disagree": 0}, "on_each_pair's_order": {"agree": 1, "disagree": 0, "too_close_to_tell": 2}, "mean_difference": 0.0197, "mean_absolute_difference_as_percent_of_the_mean_size": 1.9, "mean_absolute_difference_in_changes_between_members_as_percent_of_their_mean_size": null}, "TASK against HSE06": {"on_each_member's_sign": {"agree": 3, "disagree": 0}, "on_each_pair's_order": {"agree": 0, "disagree": 0, "too_close_to_tell": 3}, "mean_difference": -0.134, "mean_absolute_difference_as_percent_of_the_mean_size": 12.9, "mean_absolute_difference_in_changes_between_members_as_percent_of_their_mean_size": null}, "LAK against HSE06": {"on_each_member's_sign": {"agree": 3, "disagree": 0}, "on_each_pair's_order": {"agree": 1, "disagree": 0, "too_close_to_tell": 2}, "mean_difference": -0.0403, "mean_absolute_difference_as_percent_of_the_mean_size": 3.9, "mean_absolute_difference_in_changes_between_members_as_percent_of_their_mean_size": null}}}, {"quantity": "the lattice's mean linear strain over the dopants' density, in Å³", "methods_and_checks": ["r²SCAN in VASP 6.6.1 (our patched build): the stress of an ordered supercell, relaxed at the undoped lattice, over the host's stiffness. Against measured lattices, for 17 dopants in Si, Ge, diamond, GaAs, GaSb and two oxides, the median error in the strain over the dopants' density was 0.25 Å³, or 9%, with every sign right, which passed our check. In those oxides, Nb's in SrTiO₃ was 1% too large, and Sn's in In₂O₃ 37% too small. It has no layered host."], "members": [{"member": "Cl", "r²SCAN": 4.87}, {"member": "Br", "r²SCAN": 6.68}, {"member": "I", "r²SCAN": 9.24}]}, {"quantity": "the scattering potential for electrons, in eV Å³", "methods_and_checks": ["Plane-wave PAW calculations in VASP 6.6.1 (our patched build) of ordered supercells with the undoped lattice, on r²SCAN's structures (with rVV10 in a layered host), with no spin–orbit coupling. Our own script unfolds their bands onto the host's. The array folds host states near the conduction edge onto each other, and the dopant's self-consistent potential mixes them. The scattering potential is the root-mean-square matrix element between those that first become nearly level, about 0.85 eV from the edge and 0.47 Å⁻¹ apart, times the cell's volume. Where a second band is nearly level at the same wavevector, the mean includes the element with it too, which may be zero by symmetry. In the Born approximation the rate of scattering between them goes as its square. It isn't a mobility, and says nothing of scattering between other states. It's left out where the dopant mixes them strongly with further levels. It hasn't been checked against measurements."], "members": [{"member": "Cl", "HSE06": 66.0, "r²SCAN": 59.0, "TASK": 74.0, "LAK": 82.0}, {"member": "Br", "HSE06": 55.0, "r²SCAN": 47.0, "TASK": 70.0, "LAK": 61.0}, {"member": "I", "HSE06": 39.0, "r²SCAN": 32.0, "TASK": 61.0, "LAK": 41.0}], "agreement": {"margin": 10.0, "all methods": {"on_each_member's_sign": {"agree": 3, "disagree": 0}, "on_each_pair's_order": {"agree": 1, "disagree": 0, "too_close_to_tell": 2}}, "r²SCAN against HSE06": {"on_each_member's_sign": {"agree": 3, "disagree": 0}, "on_each_pair's_order": {"agree": 3, "disagree": 0}, "mean_difference": -7.33, "mean_absolute_difference_as_percent_of_the_mean_size": 13.7, "mean_absolute_difference_in_changes_between_members_as_percent_of_their_mean_size": 3.7}, "TASK against HSE06": {"on_each_member's_sign": {"agree": 3, "disagree": 0}, "on_each_pair's_order": {"agree": 1, "disagree": 0, "too_close_to_tell": 2}, "mean_difference": 15.0, "mean_absolute_difference_as_percent_of_the_mean_size": 28.1, "mean_absolute_difference_in_changes_between_members_as_percent_of_their_mean_size": 51.9}, "LAK against HSE06": {"on_each_member's_sign": {"agree": 3, "disagree": 0}, "on_each_pair's_order": {"agree": 3, "disagree": 0}, "mean_difference": 8.0, "mean_absolute_difference_as_percent_of_the_mean_size": 15.0, "mean_absolute_difference_in_changes_between_members_as_percent_of_their_mean_size": 51.9}}}]}